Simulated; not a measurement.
{"formula": "BaSrGa4O8", "space_group": "Imm2", "property": "quasiparticle band gap", "method": {"name": "G₀W₀ from r²SCAN, without phonons or spin–orbit coupling, but for the values that name the coupling", "program": "dft", "known_error": "In our tests on 25 oxides such as SnO₂, CaO and LaAlO₃, G₀W₀ from r²SCAN missed 12 measured band gaps by 0.4 eV on average, either way, and lay 0.3 above 13 edges of absorption."}, "notes": ["For the gap with spin–orbit coupling, each band edge is moved as the coupling moves it in r²SCAN.", "Excitons absorb light below this gap: by some tens of meV in a covalent semiconductor, by up to several tenths of an eV in an oxide, and by 1 to 4 eV where molecular ions or separate groups, such as NO₂⁻ or VO₄³⁻, hold them.", "The DFT code gives the quasiparticle levels, and our own scripts extrapolate them in plane waves and k-points and interpolate them onto a denser mesh of k-points.", "Coordinates of k are in the reciprocal axes of the conventional cell."], "caution": "Some of these results are doubtful; see the notes after them.", "values": {"band_gap_eV": 5.86, "gap_type": "direct, or nearly so", "valence_top_at": "Γ", "conduction_bottom_at": "Γ", "least_direct_gap_eV": 5.86, "numerical_error_eV": 0.09, "quasiparticle_weight_at_valence_top": 0.78, "quasiparticle_weight_at_conduction_bottom": 0.85, "gap_between_the_same_states_in_r²SCAN_eV": 3.86, "gap_between_the_same_states_with_bare_exchange_eV": 13.1, "band_gap_with_spin_orbit_eV": 5.86, "least_direct_gap_with_spin_orbit_eV": 5.86}, "structure": {"cell": {"a": 8.446, "b": 9.281, "c": 5.239}, "sites": [["Ba", "2a", 0, 0, 0], ["Sr", "2b", 0, 0.5, 0.4354], ["Ga", "8e", 0.2068, 0.3324, 0.9613], ["O", "4c", 0.2026, 0, 0.5822], ["O", "4d", 0, 0.3223, 0.0701], ["O", "8e", 0.2131, 0.3319, 0.6098]], "relaxed_in": "r²SCAN", "starting_structure": "a calculated one, made by putting other elements into a structure from the Materials Project or the Crystallography Open Database and relaxing it with the learned potential PET-OMat"}, "ground_state": {"method": "r²SCAN", "program": "dft", "energy_above_hull_meV_per_atom": 0, "band_gap_eV": 3.86, "magnetic_order": "none"}, "notes_on_the_results": {"notes": ["Other k-points, in another valley or along a flat band, lie so near an edge in energy that whether the gap is direct is too close to tell. Taken at face value, the valence band is 0.04 eV lower at the zone-boundary point k = (0.5, 0.5, 0.5) than at Γ.", "On 32 k-points, with the screening and the empty bands cut off at 100 eV, G₀W₀'s gap is an unconverged 5.43 eV. Extrapolating the mesh, from 16 and 32 points, changes that by 0.00 eV. Extrapolating the basis, by runs with harder PAW files and cutoffs of up to 260 eV on a coarser mesh, and by a remainder that is fitted to higher cutoffs in small cells, changes it by +0.44 eV. The numerical error is about ±0.09 eV, mostly from the basis.", "Spin–orbit coupling changes r²SCAN's gap by under 0.02 eV."]}, "run_times": {"this_property": ["G₀W₀@r²SCAN quasiparticle energies with their ground state, 4 runs (14 atoms): from 14 s (4 k-points, 526 bands, 100 eV screening cutoff) to 48 s (4 k-points, 578 bands, 105 eV screening cutoff) on 4 vCPUs, summing to 1.9 min.", "G₀W₀@r²SCAN quasiparticle energies with their ground state, 2 runs (14 atoms): 31 s (32 k-points, 526 bands, 100 eV screening cutoff) and 47 s (4 k-points, 2,031 bands, 260 eV screening cutoff) on 16 vCPUs (Intel Xeon).", "r²SCAN single point with band energies (14 atoms, 45 k-points, bands at 4 k-points): 12 s on 4 vCPUs (Intel Xeon).", "r²SCAN+SOC single point with band energies (14 atoms, 45 k-points, with a search for the band edges over many further k-points): 25 s on 16 vCPUs (Intel Xeon).", "Together these used 36 vCPU-minutes."]}}